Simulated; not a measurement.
{"formula": "SrAuScTe3", "space_group": "Cmcm", "property": "band gap under pressure", "method": {"name": "r²SCAN+rVV10, from cells of slightly less and more volume with the shape and atoms relaxed, at 0 K", "program": "dft", "known_error": "In our tests of r²SCAN on nine mostly stiff crystals without moments, the gap's dE/d ln V was on average 1.0 eV from the measured one and its dE/dP 7 meV per GPa, though a soft crystal's error per GPa can be many times that."}, "notes": ["The slopes leave out spin–orbit coupling, which can change them.", "The remaining notes are on the crystal's structure and ground state.", "Without spin–orbit coupling, a narrow gap in r²SCAN+rVV10 of a compound of Sb, Te, Hg or Tl can be too wide as well as too narrow.", "With spin–orbit coupling a gap in r²SCAN+rVV10 is usually too narrow, so it needn't be nearer the real one than the gap without."], "caution": "Some of these results are doubtful; see the notes after them.", "structure": {"cell": {"a": 4.273, "b": 14.382, "c": 11.14}, "sites": [["Sr", "4c", 0, 0.2331, 0.25], ["Au", "4c", 0, 0.539, 0.25], ["Sc", "4a", 0, 0, 0], ["Te", "4c", 0, 0.9151, 0.25], ["Te", "8f", 0, 0.3606, 0.5441]], "relaxed_in": "r²SCAN+rVV10", "starting_structure": "a calculated one from the Alexandria database"}, "values": {"gap_slope_with_pressure_meV_per_GPa": -31.0, "gap_slope_with_log_volume_eV": 1.44, "least_direct_gap_slope_with_log_volume_eV": 1.31, "hydrostatic_bulk_modulus_GPa": 46.3}, "ground_state": {"method": "r²SCAN+rVV10", "program": "dft", "energy_above_hull_meV_per_atom": 54, "band_gap_eV": 0.52, "band_gap_with_spin_orbit_eV": 0.35, "magnetic_order": "none"}, "notes_on_the_results": {"notes": ["With 2% less and more volume (steps of 0.02 in ln V), and the shape and atoms relaxed, the pressure changes by +0.97 and −0.88 GPa, which is a bulk modulus of 46.3 GPa. Each 1% of volume changes a by 0.27%, b by 0.36% and c by 0.38%.", "The r²SCAN+rVV10 gap changes by −30 meV when squeezed and by +27 meV when stretched, so dE/d ln V is 1.44 eV and dE/dP is −31.0 meV per GPa.", "The least direct gap changes by −28 meV when squeezed and by +25 meV when stretched, so its dE/d ln V is 1.31 eV and its dE/dP is −28.3 meV per GPa.", "Its elastic constants didn't settle whether the structure is mechanically stable, and these results are for it with its symmetry kept."]}, "run_times": {"this_property": ["r²SCAN+rVV10 relaxation in a fixed cell, 6 runs (12 atoms, 108 k-points): from 16 s (2 steps) to 32 s (5 steps) on 16 vCPUs, summing to 2.5 min.", "r²SCAN+rVV10 single point with band energies, 3 runs (12 atoms, 80 k-points, bands at 55 k-points): 14 to 22 s each on 16 vCPUs (Intel Xeon), summing to 51 s.", "Together these used 53 vCPU-minutes."]}}